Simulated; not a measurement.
{"formula": "RuRhZnGe", "space_group": "F-43m", "property": "Bader charges", "method": {"name": "r²SCAN, with Bader's analysis of the density", "program": "our DFT code", "known_error": "In our tests on over 100 crystals, our DFT code's and VASP's mean charges of an element differed by 0.01 e in the median, and by about 0.3 e at most, in perchlorates, where our DFT code's match a calculation with all the electrons."}, "notes": ["A Bader charge is not an oxidation state: in a salt it's usually smaller, and in an alloy it also counts how the atoms share the space.", "Our own script averages the atoms' charges, and gives any maximum of the density on a bond between two like atoms of a non-metal or metalloid to those atoms.", "Electrons between the atoms, as in an electride, count as an atom's unless the density has a maximum there."], "structure": {"cell": {"a": 5.974}, "sites": [["Ru", "4a", 0, 0, 0], ["Rh", "4b", 0.5, 0.5, 0.5], ["Zn", "4c", 0.25, 0.25, 0.25], ["Ge", "4d", 0.75, 0.75, 0.75]], "relaxed_in": "r²SCAN", "starting_structure": "a calculated one from the Alexandria database"}, "values": {"mean_charges_e": {"Ru": -0.39, "Rh": -0.53, "Zn": 0.52, "Ge": 0.4}, "mean_basin_volumes_Å3": {"Ru": 15.6, "Rh": 15.5, "Zn": 9.9, "Ge": 12.2}}, "ground_state": {"method": "r²SCAN", "program": "our DFT code", "energy_above_hull_meV_per_atom": 16, "magnetic_order": "none"}, "run_times": {"this_property": ["Our DFT code, r²SCAN single point with Bader charges (4 atoms, 16×16×16 k-mesh): 15 s on 4 vCPUs (AMD EPYC)."]}}